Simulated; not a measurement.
{"formula": "SnBi", "space_group": "I-4m2", "property": "orbital make-up of the electronic states", "method": {"name": "r²SCAN+rVV10, with Löwdin's projections of the states", "program": "our DFT code", "known_error": "In our tests on 61 crystals, our DFT code and VASP agreed within 0.05 eV on a centre and 1 point on a share nine times in ten, but another choice of orbitals often changes a share by 10 to 60% of itself, and typically moves a centre by 0.1 eV, or by 0.3 for an early metal's d and 0.7 for a metal's p."}, "notes": ["Our DFT code projects the states on free atoms' orbitals, made orthogonal by Löwdin's method, and our own script averages over energy, so counts and shares are approximate.", "A shell's centre is the mean energy of the middle 80% of its filled states, over all its element's atoms, and its marks are the means around their 10% and 90% points. Its count includes its share of the bonds, so a formally empty shell has one too.", "Energies are from the Fermi level, and states are counted down to −17 eV. A shell may have gaps between its marks, so its centre is a mean and needn't be a level. Weight in a distant band can pull a mark far out, and the centre too.", "Densities of states are of both spins, and are converged to about 5%, except beside narrow peaks and in dips. Those at the Fermi level are averaged over about 0.1 eV, so beside a steep edge they take in its tail.", "The rest of the states lies in shells that aren't named, such as most elements' outer s, or in no orbital, as between the atoms.", "These states are calculated without spin–orbit coupling, which would split Bi 6p and Sn 5p."], "caution": "The crystal's structure or ground state is in some doubt; see the notes after the results.", "structure": {"cell": {"a": 6.11, "c": 3.251}, "sites": [["Sn", "2a", 0, 0, 0], ["Bi", "2c", 0, 0.5, 0.25]], "relaxed_in": "r²SCAN+rVV10", "starting_structure": "a calculated one from the Materials Project"}, "values": {"filled_shells": {"Sn 5s": {"electrons_per_atom": 1.7, "centre_eV": -6.74, "lower_mark_eV": -9.5, "upper_mark_eV": -2.1}, "Sn 5p": {"electrons_per_atom": 2.3, "centre_eV": -2.94, "lower_mark_eV": null, "upper_mark_eV": -0.6}, "Bi 6s": {"electrons_per_atom": 1.8, "centre_eV": -10.89, "lower_mark_eV": -12.4, "upper_mark_eV": -5.5}, "Bi 6p": {"electrons_per_atom": 3.1, "centre_eV": -2.88, "lower_mark_eV": -7.4, "upper_mark_eV": -0.6}}, "states_at_the_fermi_level_per_eV_per_atom": 0.53, "mean_states_per_eV_per_atom_in_ranges_from_the_fermi_level": {"−1.5 to 0 eV": 0.53, "−0.3 to 0 eV": 0.55, "0 to 0.3 eV": 0.44, "0 to 1.5 eV": 0.48}, "shares_at_the_fermi_level_percent": {"Bi 6p": 46, "Sn 5p": 36, "Sn 5s": 11, "Bi 6s": 4, "the rest": 3}, "states_at_the_fermi_level_per_eV_per_atom_of_its_element": {"Sn 5s": 0.11, "Sn 5p": 0.38, "Bi 6s": 0.043, "Bi 6p": 0.49}}, "ground_state": {"method": "r²SCAN+rVV10", "program": "our DFT code", "energy_above_hull_meV_per_atom": 91, "magnetic_order": "none"}, "notes_on_the_results": {"notes": ["Part of Sn 5p lies far down, among the s bands, which pull its lower mark down to −9.3 eV, so that isn't given as a value.", "Within 1.5 eV of the Fermi level the density of states, per eV and atom and averaged over about 0.1 eV, is highest (0.63) at the lower end of that range. Within 1.5 eV of the Fermi level it is lowest (0.41) at +0.25 eV.", "The remaining notes are on the crystal's structure and ground state.", "Another structure of this formula, one built by analogy in space group Fm-3m, lies 23 meV per atom below the crystal."]}, "run_times": {"this_property": ["Our DFT code, r²SCAN+rVV10 single point with density of states (2 atoms, 12×12×12 k-mesh, 23×23×23 k-mesh for the density of states): 44 s on 4 vCPUs (AMD EPYC)."]}}